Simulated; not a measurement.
{"formula": "Ba2SnTe3", "space_group": "C2/c", "property": "spin–orbit splittings at the band edges", "method": {"name": "r²SCAN with spin–orbit coupling", "program": "dft", "known_error": "In our tests on 11 semiconductors with no atom heavier than tellurium, r²SCAN's split-off energies were typically 5% under the measured ones (in Carrier and Wei, arXiv:cond-mat/0403409), while its gaps are usually too narrow, and its spin splittings have had only one test against measurement (Sakano et al., arXiv:1205.3005)."}, "notes": ["The bands, and so the gap, were made self-consistent with spin–orbit coupling, with no atom moved.", "The crystal has an inversion, which with time reversal keeps every level twofold, so no band's spins are split.", "Coordinates of k are in the reciprocal axes of the conventional cell.", "The remaining notes are on the crystal's structure and ground state.", "The gap in r²SCAN+rVV10 is typically 20 to 30% too narrow, by our tests."], "values": {"r²SCAN_gap_without_the_coupling_eV": 1.96, "r²SCAN_gap_with_the_coupling_eV": 1.88, "valence_top_at": "near k = (0.17, 0, −0.37)", "conduction_bottom_at": "zone-boundary point k = (0.5, 0.5, 0)", "valence_spin_splitting_meV": 0, "valence_spin_splitting_coefficient_α_eV_Å": 0, "conduction_spin_splitting_meV": 0, "conduction_spin_splitting_coefficient_α_eV_Å": 0}, "structure": {"cell": {"a": 15.257, "b": 6.917, "c": 9.625, "beta": 108.39}, "sites": [["Ba", "8f", 0.1691, 0.0009, 0.0845], ["Sn", "4e", 0, 0.474, 0.25], ["Te", "4e", 0, 0.0443, 0.25], ["Te", "8f", 0.155, 0.4994, 0.5776]], "relaxed_in": "r²SCAN+rVV10", "starting_structure": "a calculated one from the Alexandria database"}, "ground_state": {"method": "r²SCAN+rVV10", "program": "dft", "energy_above_hull_meV_per_atom": 51, "magnetic_order": "none"}, "notes_on_the_results": {"notes": ["Without the coupling, neither edge is a threefold level that lies clear of the other bands, so no split-off energy is given."]}, "run_times": {"this_property": ["r²SCAN single point (12 atoms, 30 k-points): 15 s on 4 vCPUs (AMD EPYC).", "r²SCAN single point (12 atoms, 100 k-points): 11 s on 16 vCPUs (AMD EPYC).", "r²SCAN single point with band energies, 2 runs (12 atoms, 30 k-points): 15 s (bands at 67 k-points) and 25 s (bands at 56 k-points) on 16 vCPUs.", "r²SCAN single point with band energies (12 atoms, 30 k-points, bands at 17 k-points): 22 s on 4 vCPUs (AMD EPYC).", "r²SCAN+SOC single point with band energies (12 atoms, 30 k-points, with a search for the band edges over many further k-points): 29 s on 16 vCPUs (AMD EPYC).", "Together these used 24 vCPU-minutes."]}}